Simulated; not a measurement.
{"formula": "HgPuBr6", "space_group": "C2/m", "property": "effective masses", "method": {"name": "r²SCAN+rVV10 without spin–orbit coupling or phonons, as the bare bands' conductivity masses, averaged over each edge's carriers at 300 K", "program": "The DFT code and BoltzTraP2 26.3.1", "known_error": "We have no test on magnets or on bands as narrow as its electrons', whose masses depend strongly on the functional, and whose real carriers often hop as small polarons."}, "notes": ["A carrier's mass is the harmonic mean over directions.", "The distance to the next band is the least at one k-point, among the states within 0.1 eV of the edge.", "A density-of-states mass is that of one band with both spins which would hold as many carriers.", "The moments are held in their order, which a real crystal may have lost at 300 K. Another order, even of nearly the same energy, can halve or double a heavy mass.", "Values are capped at 50 mₑ. A heavier mass is only rough, and the interpolation's noise can make it far too light.", "In reality an actinide's 5f bands are much changed by spin–orbit coupling and by correlation, which are left out, so the figures for any edge that is made of them are only a rough guide.", "Coordinates of k are in the reciprocal axes of the conventional cell.", "The remaining notes are on the crystal's structure and ground state.", "A partly filled 5f shell has several states in r²SCAN, and a calculation can end in one that is up to 0.1 eV per atom above the lowest, with another gap and another ranking of the magnetic orders.", "r²SCAN puts the filled 5f levels of plutonium too high and the empty ones too low, so the real gap may be much wider than r²SCAN's, as it was by 1.5 to 2 eV in our tests of three dioxides.", "r²SCAN+rVV10 can choose the wrong magnetic order, or give one to a crystal that really has none."], "caution": "Some of these results are doubtful; see the notes after them.", "values": {"electron_mass_mₑ": 5.9, "electron_masses_by_direction_mₑ": {"at 5° from [10−1]": 3.1, "at 5° from [101]": 5.8, "along b": "over 50"}, "electron_mass_within_layers_mₑ": 4.0, "electron_density_of_states_mass_mₑ": 5.7, "effective_density_of_conduction_states_at_300_K_per_cm3": 3.4e+20, "conduction_bottom_at": "near k = (0.46, 0, −0.51)", "distance_to_the_next_conduction_band_of_its_spin_eV": 0.13, "distance_to_the_conduction_bottom_of_the_other_spin_eV": 1.2, "hole_mass_mₑ": 1.5, "hole_masses_by_direction_mₑ": {"along b": 0.93, "along [101]": 1.1, "along [10−1]": 12}, "hole_mass_within_layers_mₑ": 2.1, "hole_density_of_states_mass_mₑ": 2.1, "effective_density_of_valence_states_at_300_K_per_cm3": 7.4e+19, "valence_top_at": "zone-boundary point k = (0, 1, 0)", "distance_to_the_next_valence_band_of_its_spin_eV": 0.11, "distance_to_the_valence_top_of_the_other_spin_eV": 0.03}, "structure": {"cell": {"a": 6.926, "b": 11.573, "c": 6.927, "beta": 110.44}, "sites": [["Hg", "2a", 0, 0, 0], ["Pu", "2d", 0, 0.5, 0.5], ["Br", "4i", 0.2618, 0, 0.7378], ["Br", "8j", 0.2454, 0.1679, 0.2455]], "relaxed_in": "r²SCAN+rVV10", "starting_structure": "a calculated one from the Alexandria database"}, "ground_state": {"method": "r²SCAN+rVV10", "program": "dft", "energy_above_hull_meV_per_atom": 48, "magnetic_order": "ferromagnetic", "kind_of_order_is_decided_in_this_method": false}, "notes_on_the_results": {"notes": ["Electrons, whose edge lies at a point near k = (0.46, 0, −0.51): 3.06 mₑ at 5° from [10−1], 5.81 at 5° from [101] and 92 along b, with a harmonic mean of 5.88. Within the layers the mass runs from 3.06 mₑ at 5° from [10−1] to 5.81 at 5° from [101], with a harmonic mean of 4.00. Their density-of-states mass, that of one band with both spins which would hold as many carriers as all their valleys do, is 5.71 mₑ. At the edge's own wavevector, the next band of its spin lies 0.26 eV higher. Among the states within 0.1 eV of the edge, that vertical distance falls to about 0.13 eV. The other spin's edge lies about 1.20 eV higher.", "The gap of these bands, 0.76 eV, is well under HSE06's, 1.50, so their edges may be other states than the real ones, or have other shapes.", "The remaining notes are on the crystal's structure and ground state.", "The ground state's moments on plutonium are the spins alone, without the orbital moments that spin–orbit coupling brings. The real moments on plutonium, and their order, may be quite different, or they may vanish.", "The magnetic order is undecided, since the lowest states are too close to rank with confidence.", "The gap depends on the order: in r²SCAN+rVV10 and on the same k-points, another state, with opposed spins and no net moment, has a gap that is 0.07 eV wider."]}, "run_times": {"this_property": ["r²SCAN+rVV10 single point with band energies, 6 runs (8 atoms, 180 k-points, spin-polarised): from 41 s (bands at 292 k-points) to 2.0 min (bands at 260 k-points) on 16 vCPUs, summing to 7.7 min.", "BoltzTraP2, band interpolation and Boltzmann transport (8 atoms, 11 bands, 584 irreducible k-points): 13 s on 4 vCPUs (AMD EPYC).", "Together these used 2.1 vCPU-hours."]}}